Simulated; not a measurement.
{"film": "Ir", "face": "Ir(111)", "precursor": "Ir(EtCp)(CO)2", "co_reactants": ["N2H4"], "abbreviations": {"EtCpH": "1-ethylcyclopentadiene, C7H10", "EtCp": "ethylcyclopentadienyl, C7H9"}, "about": "A calculated cycle of thermal atomic layer deposition (ALD), in growth on one face of the film itself, so it says nothing of nucleation on another material. Its values are calculated, and use a measurement only where they say so. The precursor and the process may never have been tried, and volatility wasn't calculated. * marks an adsorbed species, (g) a gas and (s) a solid. Formulas show which atoms are joined, and no multiple bonds.", "caveat": "In rev-vdW-DF2's tests of this slab with Cl, CO and an adatom, a finer k-mesh than the energies' moved an energy of adsorption by up to 0.02 eV (1.0%), a wider cell (where the site was the same) by 0.05 eV (2.3%), and more held layers by 0.06 eV (2.9%), where the percentages are of those energies' mean size.", "series": ["Thermal ALD on Ir(111) with N2H4, in which the metal's precursor changes", "Thermal ALD on Ir(111) from Ir(EtCp)(CO)2, in which the co-reactant changes", "Thermal ALD from Ir(EtCp)(CO)2 and N2H4, in which the film or its face changes"], "conditions": "Ir(EtCp)(CO)2 at 10 Pa for 2 s, then N2H4 at 100 Pa for 10 s, each followed by 5 s in vacuum.", "method": {"slab": "The slab was cut from the crystal at rev-vdW-DF2's lattice (a = 3.859 Å), and is 11.1 Å thick, with its lowest 67% of atoms held.", "dft": "Plane-wave PAW DFT in our DFT code. Each adsorbed fragment and each step was calculated alone on a slab about 11 to 14 Å wide. Learned potentials proposed poses and paths, and rev-vdW-DF2 gave the structures and the adsorbates' harmonic vibrations. r²SCAN+rVV10, optB88-vdW and RPBE are single points on those. optB88-vdW is close kin to rev-vdW-DF2, so their agreement shows little. RPBE has no dispersion, and can leave a molecule unbound on those structures, which acts as a false barrier to its landing, so its kinetics means little for bulky precursors.", "network": "The steps were listed by rule: the loss of each ligand, the scissions of small fragments, chosen transfers of H and of ligands, and the ways to volatile products. A step outside that list may be faster. A metal complex or silane that any of our cycles doses is taken only in the pose in which it lands, even where a step makes it on the face. Some have a form that is lower by 0.2 to about 2 eV, so such a step can be far too slow. A larger ligand breaks down only by the one or two routes that a rough search with the learned potential PET-MAD found easiest, and takes H in one order. That choice matters: for one Ru precursor, adding other cycles' carbon fragments cut the growth 7 to 600 times, and the precursor's own deposition thousands of times.", "rates": "Harmonic transition-state theory, on the adsorbates' own modes less a saddle's lowest, with those under 50 cm⁻¹ raised to that, and ideal gases with their full entropy. There's no tunnelling, and equivalent paths count once. Diffusion and a molecule's landing in its adsorbed state are assumed to have no barrier. An atom joins or leaves a solid, with no barrier, as a bare adatom. On a flat face a lone one usually lies well above the solid, so the last ligand may leave more easily at a real step or island. A metal atom can also do so with one of the face's O, as at a kink, and in a further run with one halogen. Either can give etching, which may or may not be real. Where DFT's layers of a compound film's own elements, or of Al or Zn, gather into islands, atoms also pass straight between those and the solids, which can speed etching as well as growth, though a step's values are a lone adatom's. Other atoms first have to leave theirs.", "simulation": "Our own mean-field rate equations, with 15 sites a nm² and nothing fitted to measurements, ran from the clean face for up to 100 cycles. Residues can go on building up for thousands, so even a growth that isn't marked as still changing may later fall, or stop. By-products never return, one with a metal, Si or B but no C or H leaves no faster than its vapour pressure in that functional allows (where it isn't also a reactant, and the calculated solids and 100 Pa of O2 can make it up; RPBE's is often many powers of ten above the others', and can give false etching), and the face keeps its structure. In a cycle, residues stay on top and block the face, and a solid that their chemical potentials favour is only noted. The precursor was also run by itself, on the steps that all its cycles on this face share, and once more with its metal's carbides, nitrides, oxides and phosphides free to grow and one atomic layer of the film within reach. Any carbon of its own can also become graphite, with no barrier, in a third such run, and in no other. In those three its own O, and its N except on a nitride, are crowded as its other fragments are. No other solid has a surface of its own, so the model can miss the growth of an oxide that ends a real window. The cycles ended sooner only where they repeated exactly, or were very slow to integrate. Any others are marked as still changing if their deposit varied by over 5% plus 0.005 atoms a nm² in the last 30, unless they swing. A swing's mean can depend on the time steps. Bare foreign adatoms that are under 1e-20 a site name no solid, unless the face also holds islands of them, or bare carbon chains.", "crowding": "A fragment's binding weakens as in DFT's layers of it, or of one with the same two or more atoms other than H, and steeply beyond the densest, which a small cell can make too sharp for a large ligand. Any other, and NH3, is raised by the layer's spreading pressure times its van der Waals footprint, and if it's volatile by at most its binding. Any attraction in DFT's layers is left out, unless single atoms gather into islands. A gas with a calculated vapour pressure counts as volatile above 1e-4 Pa, a sharp switch that can itself start or stop the growth. Only this cycle's own layers lend their curves, so another cycle on this face may crowd the same fragment differently. A molecule that may lie on top of the layer takes almost no room, so one that evaporates slowly can pile up past a layer. A metal complex's saddle is raised as its reactants are, and any other by the mean of its two sides. There are no hydrogen bonds between unlike species, so NH3 and H2O are hindered too much. In 5678 of our rev-vdW-DF2 calculations of a fragment or a saddle in a layer of another, made after this rule was chosen, the mean rise was 0.52 eV, and 0.80 eV by this rule, whose mean error was 0.50 eV (77% of the rises' mean size). 40% of those layers were of O, CO, Cl or F, and 75% on pure metals. A full layer can jam, since a step's products need their whole size in it, which can give a false lack of growth. Growth can be very sensitive to those sizes: making one residue 7% smaller cut one cycle's a hundredfold, and giving fragments that differ only in H their own sizes, in place of one, moved some onsets by over 200 K, in several functionals alike. The model also assumes that H crowds only H, that bare metal atoms crowd only each other, that a co-reactant's own O, N, halogen, Si, B, Al or Zn species crowd only each other (but for O beside a halide or oxide precursor), and that all the rest crowd each other. In DFT's layers those groups do crowd each other. The assumption stands in for a real layer's defects and for reactions on top of it, so the groups' amounts can add up to more than a real face holds. One further run has a single group. Where a layer was calculated in two cells, and its lone fragment binds more strongly in the wider one than in the narrower, that gain counts as part of the crowding here, also for the fragments that take its curve, and so isn't in the printed steps."}, "checks_against_measurements": ["This model missed our pass mark against published processes (70% of each outcome right, and temperatures within 50 K, better than guessing their median and 75% in order). So did an earlier version, whose cases guided its changes. It ran at its own doses, on flat faces, and is fitted to no case, but wasn't built blind to any. Growth counted, self-limited or not, at any temperature that the paper tried, unless one foreign solid stayed favoured. The figures are rev-vdW-DF2's. Its new cases are too few for a pass. Of 6 processes that grew the metal, it grew it in 3, but all of those are just old cases with one more dose. In 6 that grew an oxide or a nitride, it grew no metal, but nothing else either. For 7 precursors, its temperatures of decomposition were a mean 219 K from the published ones (42% of the absolute temperature; +162 K with its sign), or 120 K (23%; +40 K) if their carbon can become graphite, against 85 K for guessing their median. Many of the published ones are only upper bounds, and one is disputed. On the old cases, which are no test of the changes, it grew the metal in 19 of the 24 that did (RPBE in 4, and rev-vdW-DF2 in 2 if every adsorbate crowds every other), and wrongly in 3 of the 11 that didn't. It was off by 78 K (16%; +58 K) in 18 lowest reported temperatures of growth, against 47 K for guessing, and by 267 K (50%; +255 K) in 8 of decomposition, or 126 K (24%; +37 K) with graphite, against 86 K. Temperatures outside 50 to 650 °C count as those ends, and without graphite 9 of the 15 precursors didn't decompose below 650 °C. Most of the processes that grew the metal burn the ligands of Ru, Rh or Ir, and none confirms the model's growth from a chloride, or of a silicide or an aluminide.", "Against the tabulated enthalpies of 26 whole reactions of 12 precursors (halides, carbonyls and RuO₄), for each molecule of precursor, the mean absolute error was 1.57 eV (47% of the mean size) in rev-vdW-DF2, 1.59 (47%) in r²SCAN+rVV10, 1.94 (57%) in optB88-vdW and 1.76 (52%) in RPBE. Every one was too far uphill in every method, so the methods' spread doesn't show this error. VASP repeated three of them in all but RPBE, and was a further 0.05 to 0.36 eV uphill (2% to 13% of the error). In rev-vdW-DF2, 93 differences between them of over 0.3 eV (5.1 on average) were 15% off, and 95% had the right sign. So rev-vdW-DF2 missed our pass mark (0.5 eV and 15%). For 3 that burn two precursors' ligands, the mean absolute error was 5.53 eV (8.9% of the mean size) in rev-vdW-DF2, 4.46 (7.1%) in r²SCAN+rVV10, 5.67 (9.1%) in optB88-vdW and 4.88 (7.8%) in RPBE. So rev-vdW-DF2 missed our pass mark (the same).", "Against 15 barriers of small molecules on Ru, Rh, Ir and NiAl, derived from measurements (three are those of functionals that match molecular beams, one of them RPBE), the mean absolute error was 0.41 eV (46% of the mean size) in rev-vdW-DF2, 0.50 (55%) in r²SCAN+rVV10, 0.35 (39%) in optB88-vdW and 0.16 (18%) in RPBE. On average rev-vdW-DF2 put the 7 from the gas 0.56 eV (77%) too low, the 5 splittings on the surface 0.29 eV (31%) too low and the 3 recombinations 0.28 eV (22%) too high. In rev-vdW-DF2, 29 differences between them of over 0.2 eV (0.87 on average) were 58% off, and 86% had the right sign. So rev-vdW-DF2 missed our pass mark (0.2 eV and 25%, with differences under 50% off and 85% right in sign). RPBE met it. Trends between faces are barely tested. No measured case had a halogen, a precursor or a large ligand, or was on Mo or a silicide.", "Against 9 binding energies of H, O and small molecules on Ru, Rh and Ir, derived from measurements, the mean absolute error was 0.33 eV (29% of the mean size) in rev-vdW-DF2, 0.49 (43%) in r²SCAN+rVV10, 0.33 (29%) in optB88-vdW and 0.29 (25%) in RPBE. In rev-vdW-DF2, all of them were too strong. RPBE's error is mostly that of NH₃ and two alkanes, which it binds too weakly or not at all. In rev-vdW-DF2, 7 differences between them of over 0.2 eV (0.61 on average) were 25% off, and 100% had the right sign. So rev-vdW-DF2 missed our pass mark (0.2 eV and 25%, with differences under 50% off and 85% right in sign). Trends between faces are barely tested. No measured case had a halogen, a precursor or a large ligand, or was on Mo or a compound."], "this_network": {"fragments": 83, "steps": {"with a saddle": 117, "with no saddle on their lowest proposed path": 1, "with an estimated top": 2}, "layers": 17}, "how_steps_are_given": "Each functional's list is the reaction energy and the barrier (electronic, in eV), and log10 of the rate constant per second at 200, 300 and 400 °C. All are for the bare face, and count from reactants that lie apart, so crowding changes them. A rate is the constant times each reactant's coverage, and a landing's is for one site at its dose's pressure. The bonds and the prefactor are rev-vdW-DF2's, and the prefactor goes with the electronic barrier at 300 °C. The lists of fastest steps rank only scissions, chosen transfers and desorption, and not additions or most other reverse steps, which may be faster.", "cycle": {"simulation": "rev-vdW-DF2's at 400 °C", "outcome": "self-limited growth", "its last cycle's balance for each Ir atom, to two figures, without traces but with side reactions, which an endless supply of gas can make huge": "Ir(EtCp)(CO)2(g) + 6600 N2H4(g) → Ir(s) + 0.87 cyclo[C(CHCH3)CHCHCHCH](g) + 380 NHNH(g) + 0.89 HCN(g) + 2 CO(g) + 12000 H2(g) + 5800 N2(g) + 750 NH3(g)", "route": "One closed route along that cycle's net flows, for one unit of Ir. Others run beside it, so its net reaction needn't be the balance. On balance this route takes up no N2H4.", "net": {"reaction": "Ir(EtCp)(CO)2(g) → Ir(s) + cyclo[C(CHCH3)CHCHCHCH](g) + 2 CO(g) + 1/2 H2(g)", "electronic energy, and free energy at 200, 300 and 400 °C with each gas at 1 bar, in eV": {"rev-vdW-DF2": [2.37, 0.34, -0.03, -0.39], "r²SCAN+rVV10": [2.62, 0.59, 0.22, -0.14], "optB88-vdW": [2.28, 0.25, -0.11, -0.48], "RPBE": [2.29, 0.26, -0.11, -0.47]}, "agreement": "The functionals disagree on the sign at 300 °C, where they differ by up to 0.33 eV, or 281% of its mean size.", "by_other_methods": {"about": "Enthalpy at 298 K, partly from measurement. The gases and the solid's free atoms are in each method, in Gaussians, with rev-vdW-DF2's vibrations. The atoms condense by their elements' measured enthalpies of sublimation (CRC Handbook, 2000), and a compound forms from its elements in rev-vdW-DF2. It has no spin–orbit coupling, whose lowering of a heavy atom would put deposition further downhill. No rate or simulation uses it. Against the tabulated enthalpies of 12 reductions of gaseous halides and oxides by H₂, the mean absolute error was 0.46 eV (20% of the mean size) in ωB97M-V, 0.55 (23%) in ωB97M(2) and 0.35 (15%) in CCSD(T). So ωB97M-V missed our pass mark (0.5 eV and 15%). On the 26 reactions by which the slabs' methods were checked, the mean absolute error was 0.72 eV (21% of the mean size) in ωB97M-V, 0.85 (25%) in ωB97M(2) and 0.32 (9.4%) in CCSD(T). On the 3 that burn ligands, the mean absolute error was 1.68 eV (2.7% of the mean size) in ωB97M-V, 1.68 (2.7%) in ωB97M(2) and 0.32 (2.1%) in CCSD(T) (on the 1 that gave a value). No scored case had Rh or Ir.", "enthalpy_at_25_°C_eV": {"CCSD(T)": 2.09, "ωB97M-V": 1.91, "ωB97M(2)": 2.76}}}, "doses": [{"dose": "Ir(EtCp)(CO)2", "sum": "Ir(EtCp)(CO)2(g) → Ir(s) + cyclo[C(CHCH3)CHCHCHCH](g) + 2 CO(g) + 1/2 H2(g)", "steps": [{"step": "Ir(EtCp)(CO)2(g) → Ir(EtCp)(CO)2*", "rev-vdW-DF2": [-3.63, 0.0, 3.6, 3.6, 3.6], "r²SCAN+rVV10": [-4.21, 0.0, 3.6, 3.6, 3.6], "optB88-vdW": [-3.58, 0.0, 3.6, 3.6, 3.6], "RPBE": [-1.08, 0.0, 3.6, 3.6, 3.6]}, {"step": "Ir(EtCp)(CO)2* → Ir(EtCp)(CO)* + CO*", "rev-vdW-DF2": [-0.57, 0.19, 10.5, 10.9, 11.3], "r²SCAN+rVV10": [-0.64, 0.17, 10.7, 11.2, 11.4], "optB88-vdW": [-0.61, 0.15, 11.0, 11.3, 11.6], "RPBE": [-1.18, 0.0, 13.0, 13.1, 13.1], "bonds_at_the_saddle": "Ir–C 2.38 Å", "log10_prefactor": 12.6}, {"step": "Ir(EtCp)(CO)* → Ir(EtCp)* + CO*", "rev-vdW-DF2": [-0.27, 0.07, 12.0, 12.1, 12.2], "r²SCAN+rVV10": [-0.31, 0.04, 12.3, 12.3, 12.4], "optB88-vdW": [-0.29, 0.05, 12.1, 12.2, 12.3], "RPBE": [-0.48, 0.05, 12.2, 12.3, 12.3], "bonds_at_the_saddle": "Ir–C 2.48 Å", "log10_prefactor": 12.7}, {"step": "Ir(EtCp)* → Ir(cyclo[C(CHCH3)CHCHCHCH])* + H*", "rev-vdW-DF2": [0.16, 0.78, 5.8, 7.0, 7.9], "r²SCAN+rVV10": [0.04, 0.83, 5.3, 6.6, 7.5], "optB88-vdW": [0.23, 0.81, 5.5, 6.8, 7.7], "RPBE": [0.61, 0.95, 4.0, 5.5, 6.6], "bonds_at_the_saddle": "C–H 1.87 Å", "log10_prefactor": 13.9}, {"step": "Ir(cyclo[C(CHCH3)CHCHCHCH])* → Ir* + cyclo[C(CHCH3)CHCHCHCH]*", "rev-vdW-DF2": [-0.03, 0.7, 2.7, 4.2], "r²SCAN+rVV10": [-0.05, 1.29, -0.6, 1.7, 3.3], "optB88-vdW": [0.04, 0.7, 2.7, 4.2], "RPBE": [0.49, -5.0, -2.0, 0.2], "bonds_at_the_saddle": "Ir–C 2.68 Å", "log10_prefactor": 13.0}, {"step": "cyclo[C(CHCH3)CHCHCHCH]* → cyclo[C(CHCH3)CHCHCHCH](g)", "rev-vdW-DF2": [3.68, 3.68, -19.0, -12.3, -7.5], "r²SCAN+rVV10": [4.26, 4.26, -25.1, -17.3, -11.8], "optB88-vdW": [3.48, 3.48, -16.8, -10.5, -6.0], "RPBE": [1.67, 1.67, 2.4, 5.4, 7.5], "log10_prefactor": 20.1}, {"step": "CO* → CO(g)", "times": "2", "rev-vdW-DF2": [2.18, 2.18, -6.5, -2.7, 0.0], "r²SCAN+rVV10": [2.43, 2.43, -9.2, -4.8, -1.8], "optB88-vdW": [2.13, 2.13, -6.0, -2.3, 0.4], "RPBE": [1.8, 1.8, -2.5, 0.7, 2.9], "log10_prefactor": 16.5}, {"step": "2 H* → H2*", "times": "1/2", "rev-vdW-DF2": [0.96, 1.01, 4.0, 6.0, 7.3], "r²SCAN+rVV10": [1.18, 1.19, 2.2, 4.4, 6.0], "optB88-vdW": [0.88, 0.95, 4.7, 6.5, 7.8], "RPBE": [0.77, 0.93, 4.9, 6.7, 7.9], "bonds_at_the_saddle": "H–H 0.76 Å", "log10_prefactor": 14.9}, {"step": "H2* → H2(g)", "times": "1/2", "rev-vdW-DF2": [0.05, 0.05, 11.1, 11.0, 11.0], "r²SCAN+rVV10": [0.06, 0.06, 11.0, 10.9, 10.9], "optB88-vdW": [0.06, 0.06, 11.0, 10.9, 10.9], "RPBE": [-0.02, 0.0, 11.8, 11.6, 11.5], "log10_prefactor": 11.4}, {"step": "Ir* → Ir(s)", "reaction_energy_eV": {"rev-vdW-DF2": -1.83, "r²SCAN+rVV10": -1.93, "optB88-vdW": -1.73, "RPBE": -1.72}}]}]}, "competing_reactions": {"fastest_steps_of_each_reactant_and_ligand": {"Ir(EtCp)(CO)2*": [{"step": "Ir(EtCp)(CO)2* → Ir(EtCp)(CO)* + CO*", "values": "as above"}, {"step": "Ir(EtCp)(CO)2* → Ir(CO)2* + (EtCp)*", "rev-vdW-DF2": [-0.22, 0.39, 9.1, 9.9, 10.4], "r²SCAN+rVV10": [-0.24, 0.41, 9.0, 9.7, 10.2], "optB88-vdW": [-0.21, 0.43, 8.7, 9.5, 10.0], "RPBE": [-0.48, 0.29, 10.2, 10.7, 11.1], "bonds_at_the_saddle": "Ir–C 2.39 Å", "log10_prefactor": 13.3}, {"step": "Ir(EtCp)(CO)2* → Ir(cyclo[C(CHCH3)CHCHCHCH])(CO)2* + H*", "rev-vdW-DF2": [-0.65, 0.57, 8.7, 9.5, 10.0], "r²SCAN+rVV10": [-0.85, 0.61, 8.2, 9.1, 9.7], "optB88-vdW": [-0.53, 0.59, 8.5, 9.3, 9.9], "RPBE": [-0.44, 0.62, 8.2, 9.0, 9.7], "bonds_at_the_saddle": "C–H 1.59 Å", "log10_prefactor": 14.5}, {"step": "Ir(EtCp)(CO)2* → Ir(EtCp)(CO)2(g)", "rev-vdW-DF2": [3.63, 3.63, -19.4, -12.6, -7.9], "r²SCAN+rVV10": [4.21, 4.21, -25.5, -17.7, -12.2], "optB88-vdW": [3.58, 3.58, -18.7, -12.1, -7.4], "RPBE": [1.08, 1.08, 7.8, 9.8, 11.2], "log10_prefactor": 19.4}], "N2H4*": [{"step": "N2H4* → 2 NH2*", "rev-vdW-DF2": [0.23, 11.1, 11.4, 11.6], "r²SCAN+rVV10": [-1.27, 0.32, 10.1, 10.6, 10.9], "optB88-vdW": [-1.18, 0.18, 11.5, 11.8, 12.0], "RPBE": [-1.12, 0.2, 11.4, 11.6, 11.8], "bonds_at_the_saddle": "N–N 1.89 Å", "log10_prefactor": 13.4}, {"step": "N2H4* → NH2NH* + H*", "rev-vdW-DF2": [-0.33, 0.69, 7.1, 8.1, 8.8], "r²SCAN+rVV10": [-0.4, 0.74, 6.6, 7.7, 8.4], "optB88-vdW": [-0.3, 0.71, 6.9, 7.9, 8.6], "RPBE": [-0.24, 0.72, 6.8, 7.8, 8.5], "bonds_at_the_saddle": "N–H 1.47 Å", "log10_prefactor": 14.1}, {"step": "N2H4* → N2H4(g)", "rev-vdW-DF2": [1.73, 1.73, -0.2, 2.8, 4.9], "r²SCAN+rVV10": [1.99, 1.99, -3.1, 0.4, 2.9], "optB88-vdW": [1.65, 1.65, 0.6, 3.5, 5.4], "RPBE": [0.74, 0.74, 10.3, 11.4, 12.2], "log10_prefactor": 18.0}], "(EtCp)*": [{"step": "(EtCp)* → cyclo[C(CHCH3)CHCHCHCH]* + H*", "rev-vdW-DF2": [-0.56, 0.42, 9.7, 10.3, 10.8], "r²SCAN+rVV10": [-0.69, 0.35, 10.5, 10.9, 11.3], "optB88-vdW": [-0.5, 0.51, 8.7, 9.5, 10.0], "RPBE": [-0.36, 0.56, 8.2, 9.0, 9.7], "bonds_at_the_saddle": "C–H 1.39 Å", "log10_prefactor": 14.0}], "CO*": [{"step": "CO* → CO(g)", "values": "as above"}, {"step": "CO* → C* + O*", "rev-vdW-DF2": [1.25, 3.12, -20.5, -14.8, -10.8], "r²SCAN+rVV10": [1.18, 3.24, -21.8, -15.9, -11.8], "optB88-vdW": [1.36, 3.23, -21.7, -15.8, -11.7], "RPBE": [1.66, 3.49, -24.5, -18.1, -13.6], "bonds_at_the_saddle": "C–O 1.82 Å", "log10_prefactor": 12.6}]}, "the_precursor_alone": {"about": "One dose and purge of the precursor on the clean face at 400 °C, in rev-vdW-DF2's simulation.", "gases_given_off_less_taken_up_per_nm2": {"CO(g)": 47, "Ir(EtCp)(CO)2(g)": -23, "cyclo[C(CHCH3)CHCHCHCH](g)": 20, "H2(g)": 19, "C2H2(g)": 0.14}, "left_on_each_nm2": {"CCHCHCCHC*": 2.3, "CCHCHC(C)CHC*": 1.0}, "one_of_its_routes": "Ir(EtCp)(CO)2(g) → Ir(s) + cyclo[C(CHCH3)CHCHCHCH](g) + 2 CO(g) + 1/2 H2(g)", "steps": [{"step": "Ir(EtCp)(CO)2(g) → Ir(EtCp)(CO)2*", "values": "as above"}, {"step": "Ir(EtCp)(CO)2* → Ir(EtCp)(CO)* + CO*", "values": "as above"}, {"step": "Ir(EtCp)(CO)* → Ir(EtCp)* + CO*", "values": "as above"}, {"step": "Ir(EtCp)* → Ir(cyclo[C(CHCH3)CHCHCHCH])* + H*", "values": "as above"}, {"step": "Ir(cyclo[C(CHCH3)CHCHCHCH])* → Ir* + cyclo[C(CHCH3)CHCHCHCH]*", "values": "as above"}, {"step": "cyclo[C(CHCH3)CHCHCHCH]* → cyclo[C(CHCH3)CHCHCHCH](g)", "values": "as above"}, {"step": "CO* → CO(g)", "times": "2", "values": "as above"}, {"step": "2 H* → H2*", "times": "1/2", "values": "as above"}, {"step": "H2* → H2(g)", "times": "1/2", "values": "as above"}, {"step": "Ir* → Ir(s)", "values": "as above"}]}, "by_thermodynamics": {"about": "Each reactant's most favourable overall reaction by itself or with the film, whatever its rate, among the calculated solids and this network's gases, by rev-vdW-DF2's free energy at 300 °C.", "Ir(EtCp)(CO)2": {"reaction": "Ir(EtCp)(CO)2(g) → Ir(s) + 23/4 C(s) + CO2(g) + 9/4 CH4(g)", "electronic energy, and free energy at 200, 300 and 400 °C with each gas at 1 bar, in eV": {"rev-vdW-DF2": [-3.76, -4.97, -5.19, -5.4], "r²SCAN+rVV10": [-3.87, -5.07, -5.3, -5.51], "optB88-vdW": [-3.78, -4.99, -5.21, -5.42], "RPBE": [-2.79, -4.0, -4.22, -4.43]}, "agreement": "The functionals agree on the sign at 300 °C, where they differ by up to 1.08 eV, or 22% of its mean size."}, "N2H4": {"reaction": "N2H4(g) → 2 H2(g) + N2(g)", "electronic energy, and free energy at 200, 300 and 400 °C with each gas at 1 bar, in eV": {"rev-vdW-DF2": [-0.21, -1.88, -2.13, -2.38], "r²SCAN+rVV10": [-0.06, -1.73, -1.98, -2.23], "optB88-vdW": [-0.34, -2.0, -2.25, -2.51], "RPBE": [-0.4, -2.07, -2.32, -2.57]}, "agreement": "The functionals agree on the sign at 300 °C, where they differ by up to 0.34 eV, or 16% of its mean size."}}, "decomposition_in_the_gas": {"method": "Single points in Gaussian bases in our DFT code, on PBE0-D3(BJ) structures, for the single steps that a search with the learned potential OrbMol-v2 found likeliest. Saddles have transition-state theory's rates, and bonds that break without one a ceiling, from rejoining at every collision. The rates are for 10 Pa of the vapour in 100 Pa of N2, and are forward ones alone, so less is lost where the products rejoin. Surfaces, chains and routes of several steps aren't counted, and can be far faster. Against 5 measured rates of silanes' and aluminium alkyls' eliminations at high pressure, the rates were off by a mean factor of 18.1 in ωB97M-V, 19.8 in PBE0-D3(BJ) and 86.0 in r²SCAN-D4. As free-energy barriers, in ωB97M-V, 8 differences between them of over 0.2 eV (0.68 on average) were 29% off, and 100% had the right sign. So ωB97M-V missed our pass mark (tenfold, with differences under 50% off and 85% right in sign). No transition metal's rate was checked, nor the slowing at low pressure. These rates aren't in the simulation.", "Ir(EtCp)(CO)2": {"fastest_at_400_°C": "Ir(EtCp)(CO)2 → Ir(EtCp)(CO) + CO", "doubts": ["Some of these results are doubtful; see the notes after them."], "log10 of a ceiling on the calculated channels' forward rate per second at 200, 300 and 400 °C": {"ωB97M-V": [-11.0, -5.8, -2.2], "PBE0-D3(BJ)": [-13.9, -8.2, -4.2], "r²SCAN-D4": [-14.0, -8.2, -4.2], "ωB97M(2)": [-13.7, -8.0, -4.0], "CCSD(T)": [-12.3, -6.9, -3.1]}, "notes_on_the_results": {"doubts": ["The fastest channel, Ir(EtCp)(CO)2 → Ir(EtCp)(CO) + CO, needs a change of spin, so its real rate may be lower by many powers of ten."]}}, "N2H4": {"fastest_at_400_°C": "N2H4 → 2 NH2", "doubts": ["The total lacks N2H4 → NHNH + H2, which has no rate but may be faster."], "log10 of a ceiling on the calculated channels' forward rate per second at 200, 300 and 400 °C": {"ωB97M-V": [-16.7, -11.6, -8.0], "PBE0-D3(BJ)": [-16.1, -11.1, -7.6], "r²SCAN-D4": [-13.5, -9.0, -5.9], "ωB97M(2)": [-16.8, -11.7, -8.1], "CCSD(T)": [-15.6, -10.7, -7.3]}}}}, "simulated_growth": {"about": "Simulated every 25 °C. Growth is the metal's atoms a nm² in the last cycle, and counts from 0.15. It's unlimited, as in chemical vapour deposition, if it's over 30 or if a dose of the precursor by itself still deposits over a quarter as much after 200 to 1,900 s of it, on the shared steps, which lack any traps or routes that this cycle's add. That deposit may then still be changing, by tenfold or more. What one reactant deposits otherwise is named at about that share, and etching is a net loss of the metal. Such rates assume an endless supply of gas. Self-limited growth needn't be saturated, since the cycle may clear the residues that stop a reactant by itself. A window is where growth is self-limited, the metal's share of the deposit is within 9 at.% of the film's, the precursor doesn't go on depositing with its residues, and no foreign solid is named. One is named only if it's favoured at the end of every dose (in unlimited growth, of the precursor's), among the elements and the incomplete set of compounds, nearly all binary, that were calculated. The face also has to hold over one atom a nm² of each of its foreign elements, even if only in whole ligands, so a solid may be favoured within a window too. Of several, the one that gains most for each of its atoms is named, though another may be more stable. Where the cycles swing, and no solid passes that test in all of them, one that passes it in over half of them is named. Wherever growth passed those tests as self-limited, up to five cycles were also run with the precursor's dose 100 times as long, and likewise with that of any co-reactant with Al or Zn. The precursor's part of a deposit is its metal, and that co-reactant's is all the rest. Unless that part was then under 4.5 atoms a nm², or under 7.5 times the usual growth, whole runs followed with the dose 10 and 100 times as long, and one that swings gives its mean. A rise from one length to the next is steep if each usual dose's length adds over 0.15 atoms a nm², and over a quarter of the usual growth. Growth doesn't count as self-limited where that part passes 45 atoms a nm² (80 for the precursor on a metal, with a co-reactant of Si or B, or with one of Al or Zn where the precursor alone deposits under 0.15) with or after a steep rise, even if it then levels off. Where the hundredfold dose gave under 45, but over 13.5 and over 22.5 times the usual growth, a dose 1,000 times as long was run too, which counts only if its own rise is steep. All those runs start from the clean face, which a longer dose can poison sooner, so a rise can be missed. The amounts are given up to 400 °C, and not for the further runs. All four functionals put every checked deposition from a halide, a carbonyl or RuO4 too far uphill, by about half of its enthalpy's mean size, so a lack of growth, or etching, may be false even where they agree.", "doubt": "At 600 to 650 °C in r²SCAN+rVV10 the deposit rises in step with the precursor's dose, though the precursor alone deposits almost nothing. That run has only the shared steps, and may crowd the precursor's own O, N or Si differently, so either result may be false. As the precursor lands, a ligand already lets go of much of its hold on the metal, so its binding includes that, and its first barriers aren't those of the whole molecule. Whether a search finds such a form is partly chance, and can make similar precursors' binding differ by over 2 eV. The precursor's carbon has no sink in the model's main runs, so any that stays shuts the face, and limits the growth by assumption. A lack of deposition by the precursor alone, or a window's upper end, is therefore no sign that it's stable. In the other limit, if its carbon can also become graphite with no barrier, which may be too easy, the precursor alone first goes on depositing at 225 °C in rev-vdW-DF2. Only bare C atoms and chains become graphite, so any other fragments can jam the face, and delay that by over 100 K. Growth counts as self-limited at 325 °C in optB88-vdW, though it's unlimited at a lower temperature. Only thresholds tell the two apart, so it may still rise in step with the dose. At 350 °C in rev-vdW-DF2 the cycles don't settle, but swing, and their mean is given. Such swings need the model's uniform layer, and may not be real. Near or below the simulated amounts of NH*, DFT's layers rebuild the face or react, so their saturation is unsure, and a real face may go on reacting. Whether rev-vdW-DF2 has a window rests on which adsorbates are assumed to crowd each other.", "rev-vdW-DF2": {"outcomes": {"50 to 75 °C": "no growth of Ir", "100 to 200 °C": "no growth of Ir, with solid C favoured", "225 to 350 °C": "self-limited growth, with solid C favoured", "375 to 500 °C": "self-limited growth", "525 to 575 °C": "growth; the deposit rises steeply with a longer dose of Ir(EtCp)(CO)2, to several layers", "600 to 650 °C": "unlimited growth, with solid C favoured"}, "°C": [100, 150, 200, 250, 300, 350, 400], "Ir in a cycle": [0.065, 0, 0.12, 1.3, 0.74, 14, 24], "Ir from the precursor alone, with no sink for its carbon": [0, 0.0062, 0.027, 0.28, 0.052, 0, 0], "Ir from the precursor alone, if its residues can form solids, and its carbon graphite, with no barrier": [0, 0.0062, 0.029, 0.74, 1.4, 2.1, 43], "atoms a nm² in a cycle with longer doses of Ir(EtCp)(CO)2": {"225 °C, where a longer dose's amounts are still changing": {"times as long": [1, 10, 100], "Ir": [0.46, 2.3, 8.7]}, "250 °C, where a longer dose's amounts are still changing": {"times as long": [1, 10, 100], "Ir": [1.3, 4.6, 7.8]}, "275 °C, where a longer dose's amounts are still changing": {"times as long": [1, 10, 100], "Ir": [2.2, 4.5, 1.1]}, "300 °C, where a longer dose's amounts are still changing": {"times as long": [1, 10, 100], "Ir": [0.74, 0.86, 1.3]}, "325 °C, where a longer dose's amounts are still changing": {"times as long": [1, 10, 100], "Ir": [0.8, 1.6, 3.3]}, "400 °C": {"times as long": [1, 10, 100], "Ir": [24, 69, 200]}}, "still_changing_in_the_last_cycle": "275 to 325 °C", "where_the_layer_swings_from_cycle_to_cycle_so_that_the_last_ones'_mean_is_given": "350 °C", "C left in broken ligands by its first dose": [13, 20, 20, 20, 20, 20, 21], "at_200_°C_where_the_cycles_give_no_growth": {"left_on_each_nm2": {"N*": 7.4, "CCHCHC(C)CHC*": 2.9}, "most_limiting_step": "Ir(cyclo[C(CHCH3)CHCHCHCH])* → Ir* + cyclo[C(CHCH3)CHCHCHCH]*, in the dose and purge of Ir(EtCp)(CO)2. Made ten times faster both ways, it raises the growth a few cycles later from 0.12 to 0.24, the most of 27 tried that pile up no residue. Over the last 20 of 200 more cycles the mean growth is 0.19 with that haste, and 0.11 without. It makes a bare adatom, which real growth may not need."}}, "r²SCAN+rVV10": {"outcomes": {"50 to 100 °C": "no growth of Ir", "125 to 275 °C": "no growth of Ir, with solid C favoured", "300 °C": "self-limited growth, with solid C favoured", "325 to 375 °C": "no growth of Ir, with solid C favoured", "400 °C": "self-limited growth, with solid C favoured", "425 to 525 °C": "self-limited growth", "550 to 650 °C": "growth; the deposit rises steeply with a longer dose of Ir(EtCp)(CO)2, to several layers"}, "°C": [100, 150, 200, 250, 300, 350, 400], "Ir in a cycle": [0.023, 0, 0, 0.079, 0.17, 0.042, 12], "Ir from the precursor alone, with no sink for its carbon": [0.0088, 0, 0, 0.018, 0.029, 0.014, 0], "Ir from the precursor alone, if its residues can form solids, and its carbon graphite, with no barrier": [0.0088, 0, 0, 0.03, 0.16, 8.4, 0.91], "atoms a nm² in a cycle with longer doses of Ir(EtCp)(CO)2": {"300 °C, where a longer dose's amounts are still changing": {"times as long": [1, 10, 100], "Ir": [0.17, 0.31, 0.56]}}, "still_changing_in_the_last_cycle": "275 to 300 °C", "earlier_cycles_that_did_grow_where_the_last_doesn't,_if_ten_or_more": {"275 °C": 95, "325 °C": 20, "350 °C": 10, "375 °C": 13}, "C left in broken ligands by its first dose": [13, 15, 20, 20, 20, 20, 21], "at_275_°C_where_the_cycles_give_no_growth": {"left_on_each_nm2": {"N*": 6.8, "CCHCHCCHC*": 3.4, "CCHCHC(C)CHC*": 0.096}, "most_limiting_step": "None was confirmed. Making Ir(cyclo[C(CHCH3)CHCHCHCH])* → Ir* + cyclo[C(CHCH3)CHCHCHCH]* ten times faster both ways raises the growth a few cycles later from 0.13 to 0.21, the most of 26 tried that pile up no residue, but that gain fades. Over the last 20 of 200 more cycles the mean growth is 0.085 with that haste, and 0.066 without. No other step was followed so long."}}, "optB88-vdW": {"outcomes": {"50 °C": "no growth of Ir", "75 °C": "no growth of Ir, with solid C favoured", "100 °C": "self-limited growth, with solid C favoured", "125 to 150 °C": "no growth of Ir, with solid C favoured", "175 to 300 °C": "unlimited growth, with solid C favoured", "325 °C": "self-limited growth, with solid C favoured", "350 to 650 °C": "unlimited growth, with solid C favoured"}, "°C": [100, 150, 200, 250, 300, 350, 400], "Ir in a cycle": [0.17, 0.049, 0.54, 6.7, 5.6, 200, 260], "Ir from the precursor alone, with no sink for its carbon": [0.026, 0.037, 0.37, 3.9, 9.9, 0, 0], "Ir from the precursor alone, if its residues can form solids, and its carbon graphite, with no barrier": [0.026, 0.037, 0.37, 4.9, 18, 210, 350], "atoms a nm² in a cycle with longer doses of Ir(EtCp)(CO)2": {"100 °C, where a longer dose's amounts are still changing": {"times as long": [1, 10, 100], "Ir": [0.17, 0.41, 0.1]}, "325 °C": {"times as long": [1, 10, 100], "Ir": [18, 41, 100]}}, "still_changing_in_the_last_cycle": "100 to 125 and 275 to 325 °C", "earlier_cycles_that_did_grow_where_the_last_doesn't,_if_ten_or_more": {"125 °C": 46, "150 °C": 25}, "C left in broken ligands by its first dose": [11, 17, 19, 19, 19, 20, 21], "at_75_°C_where_the_cycles_give_no_growth": {"left_on_each_nm2": {"NH*": 8.8, "CO*": 2.2, "cyclo[C(CHC)CHCHCHCH]*": 1.9, "N*": 0.54}, "most_limiting_step": "None was confirmed. Making CO* → CO(g) ten times faster both ways raises the growth a few cycles later from 0.11 to 0.22, the most of 21 tried that pile up no residue, but that gain fades. Over the last 20 of 200 more cycles the mean growth is 0.13 with that haste, and 0.11 without. No other step was followed so long."}}, "RPBE": {"outcomes": {"50 to 100 °C": "no growth of Ir", "125 to 300 °C": "no growth of Ir, with solid C favoured", "325 to 650 °C": "unlimited growth, with solid C favoured"}, "°C": [100, 150, 200, 250, 300, 350, 400], "Ir in a cycle": [0, 0, 0, 0, 0.12, 1.9, 6.2], "Ir from the precursor alone, with no sink for its carbon": [0, 0, 0, 0, 0.078, 1.1, 4.4], "Ir from the precursor alone, if its residues can form solids, and its carbon graphite, with no barrier": [0, 0, 0, 0, 0.078, 1.1, 6.2], "C left in broken ligands by its first dose": [0, 0.056, 0.37, 1.6, 5.1, 6.5, 1.2], "at_300_°C_where_the_cycles_give_no_growth": {"left_on_each_nm2": {"N*": 5.0, "Ir(EtCp)*": 1.6, "Ir(cyclo[C(CHCH3)CHCHCHCH])*": 0.68}, "most_limiting_step": "Ir(cyclo[C(CHCH3)CHCHCHCH])* → Ir* + cyclo[C(CHCH3)CHCHCHCH]*, in the dose and purge of N2H4. Made ten times faster both ways, it raises the growth a few cycles later from 0.12 to 0.88, the most of 23 tried that pile up no residue. Over the last 20 of 200 more cycles the mean growth is 0.87 with that haste, and 0.12 without. It makes a bare adatom, which real growth may not need."}}, "rev-vdW-DF2, if every adsorbate crowds every other": {"50 to 150 °C": "no growth of Ir", "175 °C": "unlimited growth, with solid C favoured", "200 °C": "self-limited growth, with solid C favoured", "225 to 300 °C": "unlimited growth, with solid C favoured", "325 to 375 °C": "self-limited growth, with solid C favoured", "400 °C": "no growth of Ir, with solid C favoured", "425 to 450 °C": "growth, with solid C favoured; the deposit rises steeply with a longer dose of Ir(EtCp)(CO)2, to several layers", "475 to 650 °C": "unlimited growth, with solid C favoured"}}, "one_simulated_cycle": {"about": "Cycle 3 of rev-vdW-DF2's simulation at 400 °C, on each nm². Only the largest amounts are given.", "doses": [{"dose": "Ir(EtCp)(CO)2", "gases_given_off_less_taken_up": {"CO(g)": 47, "Ir(EtCp)(CO)2(g)": -24, "cyclo[C(CHCH3)CHCHCHCH](g)": 20, "H2(g)": 19, "C2H2(g)": 0.14, "N2(g)": 0.13, "HCN(g)": 0.025}, "left_after_its_purge": {"N*": 4.1, "CCHCHCCHC*": 2.3, "CCHCHC(C)CHC*": 1.0}}, {"dose": "N2H4", "gases_given_off_less_taken_up": {"H2(g)": 270000, "N2H4(g)": -150000, "N2(g)": 140000, "NH3(g)": 18000, "NHNH(g)": 8800, "HCN(g)": 21, "C2H2(g)": 0.044}, "left_after_its_purge": {"N*": 4.4}}]}, "simulated_window_up_to_400_°C": {"rev-vdW-DF2": "375 to 400 °C", "r²SCAN+rVV10": "none", "optB88-vdW": "none", "RPBE": "none", "agreement": "The functionals disagree on whether there is one.", "rev-vdW-DF2, if every adsorbate crowds every other": "none", "what the precursor's own deposition leaves of each window if its carbon can also become graphite with no barrier": {"rev-vdW-DF2": "none"}, "caveat": "Within rev-vdW-DF2's window, a long dose of the precursor by itself favours solid C. It might go on decomposing on that solid, which the model can't show, so a real window may end far lower.", "solids_within_a_cycle": "At 400 °C rev-vdW-DF2 favours solid C after Ir(EtCp)(CO)2, by 0.99 eV an atom. The model keeps such atoms on top, for another dose to remove, so a real film may be less pure, or that solid.", "self-limited growth, without the window's other conditions": {"rev-vdW-DF2": "225 to 400 °C", "r²SCAN+rVV10": "300 and 400 °C", "optB88-vdW": "100 and 325 °C", "RPBE": "none"}}}